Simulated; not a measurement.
{"formula": "Bi3Al5O12", "space_group": "Ia-3d", "property": "refractive index and optical absorption", "method": {"name": "r²SCAN by independent particles, moved to HSE06's gap, without excitons, local fields, phonons or spin–orbit coupling", "program": "dft", "known_error": "In our tests on 54 crystals with direct gaps over 1.2 eV, it missed the refractive index measured below the gap by 3% on average, while Abbe numbers were about a quarter too high, and absorption near the edge was often only half the measured."}, "notes": ["The onsets share the error of HSE06's gap. In our tests on 56 compounds of Tl, Pb or Bi, HSE06 without spin–orbit coupling missed the measured gap by 0.5 eV on average, and was usually too wide.", "The remaining notes are on the crystal's structure and ground state.", "With spin–orbit coupling a gap in r²SCAN is usually too narrow, so it needn't be nearer the real one than the gap without."], "caution": "Some of these results are doubtful; see the notes after them.", "values": {"refractive_index_at_long_wavelengths": 2.11, "electronic_permittivity": 4.43, "refractive_index_at_589_nm": 2.16, "abbe_number": 27, "onset_of_direct_absorption_at_1_per_μm_eV": 4.59, "onset_above_band_gap_eV": 0.23, "onset_of_direct_absorption_at_10_per_μm_eV": 4.74, "direct_absorption_at_589_nm_per_μm": 0, "efficiency_of_an_ideal_solar_cell_0.5_μm_thick_by_direct_absorption_percent": 0.0}, "structure": {"cell": {"a": 12.269}, "sites": [["Bi", "24c", 0.125, 0, 0.25], ["Al", "16a", 0, 0, 0], ["Al", "24d", 0.375, 0, 0.25], ["O", "96h", 0.0343, 0.0464, 0.6468]], "relaxed_in": "r²SCAN", "starting_structure": "a calculated one from the Alexandria database"}, "ground_state": {"method": "r²SCAN", "program": "dft", "energy_above_hull_meV_per_atom": 59, "magnetic_order": "none"}, "notes_on_the_results": {"notes": ["Every transition is moved up by 0.72 eV, which makes the least direct gap 4.59 eV, as in HSE06. The band gap in HSE06 is 4.36 eV, and without phonons nothing is absorbed between the two.", "The transition across r²SCAN's least direct gap, at Γ, is allowed: its Kane energy 2|p|²/m is 1.05 eV, as a mean over polarisations. Several states lie at each end, and the Kane energy is summed over those at one end.", "Up to 12 eV, the mean ε₂, smoothed by 0.1 eV, has peaks of 3.3 at 5.3 eV, 8.2 at 6.6 eV, 7.8 at 7.6 eV and 4.7 at 8.7 eV.", "Spin–orbit coupling, which is left out, narrows the least direct gap by 0.61 eV, and may move the onsets by as much.", "The remaining notes are on the crystal's structure and ground state.", "The ground state's band edges weren't searched for again with spin–orbit coupling, so its gap with that may be too wide.", "Without spin–orbit coupling, a wide gap in r²SCAN of an oxide of Bi is typically within about 10% of the measured edge of absorption."]}, "run_times": {"this_property": ["HSE06 single point with band energies (80 atoms, 2×2×2 k-mesh, bands at 1 k-point): 29 s on 32 vCPUs (AMD EPYC).", "r²SCAN single point with independent-particle optics (80 atoms, 3×3×3 k-mesh, 474 bands, k·p interpolation between the k-points): 54 s on 16 vCPUs (AMD EPYC).", "r²SCAN single point with independent-particle optics (80 atoms, 3×3×3 k-mesh, 1 k-point for the optics, 127 empty bands): 30 s on 16 vCPUs (AMD EPYC).", "Together these used 38 vCPU-minutes."]}}